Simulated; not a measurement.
{"material": "amorphous SiO₂/largely crystalline HfO₂ with an oxide layer of 75% Mo and 25% Ba", "family": "dipole layers between amorphous silica and largely crystalline hafnia", "design": {"dopant": "Mo", "codopant": "Ba", "share": 25}, "added_cations_1e14_per_cm2": {"Ba": 1.81, "Mo": 5.44}, "method": "Learned potentials made this structure. NEP89 quenched the two films, and PET-MAD relaxed them, and then, with every mass set to 25 u, melted the middle of the stack at 5000 K, held it at 3200 K for 4.5 ps, cooled it to 1400 K in 9 ps and then to 100 K, and relaxed it. r²SCAN at 500 eV (PAW, Γ point, dipole correction) then relaxed it for up to 12 steps, towards 0.12 eV/Å. Atoms tagged 0 stayed where the potentials put them, and those tagged 2 moved as one body. The undoped stacks' and crystalline oxides' values were calculated beforehand in the DFT code, with the same PAW files. A threshold shift is the vacuum step of a blank, which is the same stack with a layer of HfO₂, less this stack's.", "check_against_measurements": "This method missed its check: for six elements, differences between mean shifts were 0.32 V off, where 0.25 was allowed and predicting no change gives 0.44. That supports a large change's direction, and not its size. The other quantities are unchecked. No measured shift was compared for Ba. No measured shift was compared for Mo.", "limits": "There is no silicon channel, gate metal or fixed charge, and the layer was put at the interface by hand. The potentials have no explicit long-range electrostatics. PET-MAD's energies favour large dipoles more than r²SCAN's do, so it probably exaggerates differences between layers. The slab's free faces can set its gap. The melt's height is fixed by an assumed volume for each oxide, which the added thickness mostly repeats.", "note": "This is one small glass. Its step scatters from glass to glass by 0.6 to 1.2 V, depending on the layer, so only the mean of many is a prediction. A state's shares are as the DFT code divides it among the atoms, and another division would give other shares.", "zero_of_the_shifts": "The blank only adds HfO₂ to HfO₂, which should shift nothing, yet its vacuum step lies 0.26 ± 0.05 V from that of the stack with no layer, for an unknown cause. So the zero of these shifts is unsure by about that much, and those from the blank were mostly more negative than the measured ones.", "threshold_shift_of_all_cells_V": {"mean": -0.727, "standard_error": 0.089, "cells": 125, "mean_from_the_stack_with_no_layer": -0.458}, "r2SCAN": {"vacuum_step_hafnia_less_silica_eV": -1.334, "slab_gap_eV": 2.176, "highest_filled_state_shares": {"O": 0.94, "Si": 0.04, "Hf": 0.0, "Ba": 0.01, "Mo": 0.0}, "lowest_empty_state_shares": {"O": 0.37, "Si": 0.0, "Hf": 0.05, "Ba": 0.0, "Mo": 0.58}, "threshold_shift_V": -0.004, "largest_force_left_eV_per_angstrom": 0.109, "dopants": {"Ba": {"effective_coordination_number": 6.02, "oxygen_bond_angstrom": 2.706, "share_of_its_oxygens_on_Si": 0.42, "share_of_its_oxygens_on_Hf": 0.25}, "Mo": {"effective_coordination_number": 3.88, "oxygen_bond_angstrom": 1.785, "share_of_its_oxygens_on_Si": 0.15, "share_of_its_oxygens_on_Hf": 0.58}}, "Si_O_Si_bridges": 44, "oxygens_on_one_Si": 8, "O_O_bonds": 0}, "structure_from_the_learned_potentials": {"cell_angstrom": [10.5, 10.5, 31.0], "elements": "O Si O O O O Si O O O Si O O O Si O O Si O Si O Si O O O Si O Si Si O Si Si O O O O Si O O O O O Si O O O O O Si Si Si Si O O O O O O O O Si O O Si Si Si O O Si O Si O Hf O O O Hf Hf Hf O O O Hf Hf O O O Hf Hf O O Hf O O O O Hf O O Hf Hf Hf O O O O O O Hf O Hf O O O O O Hf O Hf Hf O Hf O Hf O O O O O O Hf O Hf O O O O O Hf Hf O O O O O O O O O O Ba O O O Mo O O O Mo O Mo Mo O Mo O O Ba O Mo O O O", "tags": "1010111101100101101110101000101111011100001000010010101001000001011011002222222111221221121211111221122211222111212121212121212122112212121112111111111111111111111111111111", "positions_angstrom": [[6.851, 2.726, 14.235], [9.276, 6.598, 8.956], [1.597, 10.317, 10.777], [2.996, 5.014, 5.239], [9.163, 2.427, 10.213], [8.797, 8.562, 12.547], [8.576, 5.909, 16.73], [10.288, 0.262, 12.745], [1.563, 6.036, 6.97], [8.844, 6.67, 10.494], [1.122, 0.792, 11.997], [9.256, 2.443, 7.523], [2.486, 1.594, 8.963], [7.732, 0.351, 13.406], [8.118, 1.306, 7.412], [8.431, 0.008, 10.854], [5.256, 5.0, 12.663], [5.619, 5.34, 8.51], [4.022, 0.799, 11.028], [2.895, 0.378, 9.956], [10.027, 6.366, 16.189], [3.418, 9.474, 7.493], [3.64, 2.981, 12.303], [8.483, 7.932, 8.438], [5.133, 0.982, 13.357], [4.455, 5.193, 5.942], [5.246, 6.572, 5.58], [1.819, 4.564, 6.306], [6.656, 1.582, 13.099], [4.248, 5.209, 7.6], [3.8, 1.386, 12.501], [0.096, 3.186, 10.331], [9.388, 3.267, 13.213], [10.28, 4.555, 11.107], [0.328, 7.123, 8.902], [4.023, 7.841, 14.217], [8.823, 10.151, 12.372], [4.416, 3.609, 14.706], [0.644, 3.569, 8.811], [4.739, 2.2, 7.656], [10.146, 8.079, 6.528], [4.772, 8.794, 6.917], [8.421, 7.097, 11.988], [6.522, 4.073, 7.991], [7.016, 1.912, 6.378], [3.622, 9.763, 9.096], [6.17, 6.789, 8.038], [6.823, 1.908, 11.504], [5.922, 2.996, 6.9], [5.887, 7.631, 6.664], [7.892, 1.46, 10.334], [8.675, 8.676, 7.012], [2.364, 0.848, 13.073], [8.685, 10.321, 7.061], [1.018, 2.237, 11.267], [0.257, 4.085, 6.203], [2.465, 3.141, 6.828], [6.793, 6.93, 11.969], [2.119, 8.528, 7.346], [7.323, 1.287, 8.827], [10.026, 3.853, 7.657], [3.101, 0.407, 6.76], [5.366, 3.873, 5.64], [6.314, 5.421, 11.535], [0.922, 7.451, 7.409], [9.129, 4.502, 12.296], [7.617, 4.476, 11.572], [9.201, 5.213, 8.057], [4.012, 4.193, 13.26], [5.534, 5.341, 10.112], [3.167, 1.871, 7.508], [7.318, 8.254, 6.174], [9.646, 2.361, 24.232], [8.291, 9.364, 25.692], [3.04, 5.86, 25.702], [8.29, 5.86, 25.693], [9.659, 5.859, 24.225], [6.989, 4.108, 25.331], [9.658, 9.362, 24.223], [1.07, 5.288, 18.274], [6.721, 0.439, 19.899], [4.073, 9.477, 21.995], [1.744, 7.61, 25.332], [6.996, 7.611, 25.323], [1.763, 5.894, 20.896], [8.232, 0.624, 23.742], [5.841, 2.362, 25.76], [10.355, 5.994, 20.0], [10.363, 9.372, 20.25], [2.982, 4.103, 23.751], [1.397, 8.312, 21.468], [1.736, 0.612, 25.339], [0.564, 7.681, 18.912], [3.31, 0.917, 17.151], [9.455, 5.888, 22.033], [0.824, 0.375, 15.865], [5.372, 9.344, 20.291], [0.588, 2.361, 25.761], [5.511, 4.108, 23.947], [4.652, 1.996, 18.503], [5.281, 4.014, 21.525], [4.406, 5.861, 24.229], [0.263, 4.108, 23.949], [5.851, 5.866, 25.752], [3.288, 3.409, 17.75], [9.564, 2.281, 22.112], [2.995, 7.613, 23.747], [5.51, 0.615, 23.947], [4.394, 2.362, 24.238], [9.858, 4.02, 20.193], [3.019, 0.864, 21.568], [6.912, 5.379, 21.65], [5.852, 9.359, 25.753], [0.666, 2.426, 18.273], [5.521, 7.612, 23.935], [6.785, 9.34, 21.831], [6.989, 0.613, 25.33], [1.101, 0.321, 21.151], [4.406, 9.362, 24.231], [1.104, 7.035, 17.111], [3.032, 2.364, 25.72], [0.321, 2.125, 20.398], [8.233, 4.102, 23.743], [8.458, 4.027, 21.697], [0.599, 5.864, 25.756], [2.171, 2.546, 20.721], [3.04, 9.364, 25.703], [4.356, 2.335, 22.184], [0.262, 0.615, 23.948], [2.981, 0.624, 23.752], [7.666, 7.391, 21.77], [9.005, 7.564, 20.297], [1.738, 4.108, 25.338], [8.283, 2.362, 25.711], [7.548, 7.178, 16.641], [0.273, 7.611, 23.938], [4.06, 0.52, 19.818], [8.246, 7.613, 23.738], [7.917, 0.613, 21.612], [7.596, 7.766, 18.598], [9.319, 9.476, 22.041], [0.598, 9.358, 25.754], [8.781, 9.365, 18.637], [8.056, 10.432, 16.45], [1.198, 3.62, 15.822], [4.196, 5.869, 22.083], [8.733, 5.868, 18.394], [5.678, 5.762, 15.425], [9.126, 6.013, 12.968], [2.781, 5.272, 13.394], [5.958, 9.072, 15.616], [6.036, 1.03, 17.49], [5.709, 3.548, 17.076], [3.674, 7.789, 20.063], [1.873, 10.383, 17.129], [1.002, 10.318, 18.652], [5.107, 3.489, 19.713], [6.996, 2.659, 21.611], [7.754, 0.529, 18.093], [6.031, 8.974, 18.24], [6.111, 4.117, 15.52], [1.596, 3.698, 17.484], [2.764, 6.071, 16.283], [2.816, 7.234, 21.478], [6.376, 7.477, 20.21], [1.287, 7.52, 14.57], [9.399, 2.126, 15.318], [9.273, 0.719, 20.07], [2.782, 6.7, 14.577], [8.014, 4.569, 15.989], [2.346, 8.676, 16.804], [8.496, 2.067, 17.962]]}, "structure_after_r2SCAN": {"cell_angstrom": [10.5, 10.5, 31.0], "elements": "O Si O O O O Si O O O Si O O O Si O O Si O Si O Si O O O Si O Si Si O Si Si O O O O Si O O O O O Si O O O O O Si Si Si Si O O O O O O O O Si O O Si Si Si O O Si O Si O Hf O O O Hf Hf Hf O O O Hf Hf O O O Hf Hf O O Hf O O O O Hf O O Hf Hf Hf O O O O O O Hf O Hf O O O O O Hf O Hf Hf O Hf O Hf O O O O O O Hf O Hf O O O O O Hf Hf O O O O O O O O O O Ba O O O Mo O O O Mo O Mo Mo O Mo O O Ba O Mo O O O", "tags": "1010111101100101101110101000101111011100001000010010101001000001011011002222222111221221121211111221122211222111212121212121212122112212121112111111111111111111111111111111", "positions_angstrom": [[6.835, 2.713, 14.259], [9.276, 6.598, 8.956], [1.603, 10.314, 10.779], [2.996, 5.014, 5.239], [9.155, 2.435, 10.211], [8.785, 8.562, 12.545], [8.531, 5.881, 16.762], [10.294, 0.243, 12.74], [1.563, 6.036, 6.97], [8.851, 6.665, 10.493], [1.123, 0.789, 11.999], [9.256, 2.443, 7.523], [2.486, 1.594, 8.963], [7.738, 0.364, 13.414], [8.118, 1.306, 7.412], [8.43, 0.015, 10.861], [5.298, 4.974, 12.7], [5.619, 5.34, 8.51], [4.016, 0.825, 11.022], [2.896, 0.38, 9.956], [9.987, 6.347, 16.229], [3.418, 9.474, 7.493], [3.63, 3.008, 12.297], [8.483, 7.932, 8.438], [5.126, 0.997, 13.344], [4.455, 5.193, 5.942], [5.246, 6.572, 5.58], [1.819, 4.564, 6.306], [6.653, 1.588, 13.106], [4.248, 5.209, 7.6], [3.795, 1.411, 12.494], [0.092, 3.185, 10.334], [9.375, 3.266, 13.244], [10.285, 4.544, 11.129], [0.328, 7.123, 8.902], [3.995, 7.884, 14.398], [8.821, 10.152, 12.379], [4.388, 3.583, 14.709], [0.644, 3.569, 8.811], [4.739, 2.2, 7.656], [10.146, 8.079, 6.528], [4.772, 8.794, 6.917], [8.421, 7.093, 11.987], [6.522, 4.073, 7.991], [7.016, 1.912, 6.378], [3.622, 9.763, 9.096], [6.17, 6.789, 8.038], [6.825, 1.914, 11.51], [5.922, 2.996, 6.9], [5.887, 7.631, 6.664], [7.889, 1.463, 10.338], [8.675, 8.676, 7.012], [2.367, 0.861, 13.07], [8.685, 10.321, 7.061], [1.01, 2.228, 11.263], [0.257, 4.085, 6.203], [2.465, 3.141, 6.828], [6.794, 6.918, 11.954], [2.119, 8.528, 7.346], [7.323, 1.287, 8.827], [10.026, 3.853, 7.657], [3.101, 0.407, 6.76], [5.366, 3.873, 5.64], [6.321, 5.406, 11.539], [0.922, 7.451, 7.409], [9.129, 4.494, 12.314], [7.628, 4.467, 11.569], [9.201, 5.213, 8.057], [4.012, 4.208, 13.272], [5.535, 5.327, 10.115], [3.167, 1.871, 7.508], [7.318, 8.254, 6.174], [9.59, 2.202, 24.317], [8.235, 9.206, 25.778], [2.985, 5.702, 25.788], [8.235, 5.701, 25.779], [9.603, 5.701, 24.31], [6.934, 3.949, 25.416], [9.603, 9.203, 24.309], [1.033, 5.213, 18.342], [6.676, 0.3, 20.025], [3.998, 9.31, 22.077], [1.688, 7.451, 25.417], [6.94, 7.452, 25.409], [1.713, 5.758, 20.992], [8.177, 0.466, 23.827], [5.785, 2.204, 25.845], [10.331, 5.867, 20.103], [10.322, 9.24, 20.343], [2.927, 3.944, 23.836], [1.346, 8.174, 21.53], [1.68, 0.454, 25.424], [0.51, 7.587, 19.007], [3.238, 0.842, 17.236], [9.411, 5.724, 22.124], [0.722, 0.395, 15.947], [5.326, 9.188, 20.383], [0.533, 2.202, 25.847], [5.456, 3.95, 24.032], [4.576, 1.875, 18.6], [5.234, 3.854, 21.614], [4.351, 5.702, 24.315], [0.207, 3.949, 24.034], [5.795, 5.707, 25.837], [3.271, 3.347, 17.811], [9.543, 2.146, 22.183], [2.939, 7.454, 23.833], [5.455, 0.456, 24.033], [4.338, 2.203, 24.324], [9.834, 3.894, 20.259], [2.964, 0.705, 21.636], [6.867, 5.214, 21.745], [5.796, 9.2, 25.839], [0.628, 2.367, 18.284], [5.466, 7.454, 24.021], [6.732, 9.183, 21.931], [6.934, 0.455, 25.416], [1.033, 0.197, 21.255], [4.35, 9.204, 24.317], [1.044, 6.97, 17.199], [2.976, 2.205, 25.805], [0.285, 1.992, 20.42], [8.178, 3.943, 23.828], [8.426, 3.872, 21.776], [0.544, 5.706, 25.841], [2.157, 2.361, 20.676], [2.984, 9.205, 25.789], [4.284, 2.183, 22.263], [0.207, 0.456, 24.034], [2.926, 0.466, 23.838], [7.603, 7.225, 21.858], [8.949, 7.404, 20.394], [1.682, 3.949, 25.424], [8.227, 2.204, 25.796], [7.512, 7.156, 16.701], [0.217, 7.453, 24.024], [4.024, 0.362, 19.901], [8.19, 7.454, 23.823], [7.869, 0.466, 21.713], [7.545, 7.634, 18.695], [9.273, 9.341, 22.118], [0.543, 9.199, 25.84], [8.713, 9.238, 18.765], [8.072, 10.413, 16.609], [1.175, 3.598, 15.868], [4.143, 5.726, 22.162], [8.696, 5.774, 18.418], [5.579, 5.728, 15.582], [9.116, 6.011, 12.972], [2.815, 5.312, 13.41], [5.885, 9.104, 15.802], [5.996, 0.913, 17.653], [5.7, 3.415, 17.092], [3.629, 7.628, 20.151], [1.75, 10.374, 17.214], [0.881, 10.302, 18.749], [5.083, 3.356, 19.793], [6.952, 2.507, 21.72], [7.749, 0.468, 18.258], [5.977, 8.841, 18.362], [6.052, 4.088, 15.57], [1.58, 3.645, 17.528], [2.696, 6.052, 16.34], [2.779, 7.102, 21.576], [6.32, 7.316, 20.308], [1.264, 7.512, 14.554], [9.316, 2.16, 15.395], [9.2, 0.608, 20.141], [2.758, 6.706, 14.639], [7.96, 4.562, 15.995], [2.186, 8.665, 16.888], [8.421, 2.039, 18.124]]}, "run_times": ["melt and quench of 2 cells with the learned potential PET-MAD, 64 runs (172 atoms): 2,215 to 5,011 s each on 4 vCPUs (AMD EPYC, Intel Xeon).", "r²SCAN relaxation, 128 runs (172 atoms): 112 to 2,247 s each on 16 vCPUs (AMD EPYC, Intel Xeon).", "HSE06 single point, 4 runs (172 atoms): 556 to 752 s each on 16 vCPUs (AMD EPYC, Intel Xeon)."]}